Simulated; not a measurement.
{"formula": "BaCu3V2O8(OH)2", "space_group": "C2/m", "property": "lattice thermal conductivity", "of": {"temperature_K": 300}, "method": {"name": "harmonic phonons by finite displacements in r²SCAN", "program": "Our DFT code for the forces and phonopy 4.13 for the interpolation, with our own scripts for the force constants and sums", "known_error": "In our tests of r²SCAN, 11 of 136 crystals with a measured structure had an imaginary mode, and in 7 crystals whose lowest mode was at 20i to 73i cm⁻¹, VASP's lay within 9 cm⁻¹ of it."}, "notes": ["Its magnetic state has less symmetry than its space group, as has any distortion that comes with it, which can split modes, and where it makes two kinds of one named point, the softer is listed.", "Wavevectors q are in the reciprocal axes of the conventional cell.", "The remaining notes are on the crystal's structure and ground state.", "r²SCAN can choose the wrong magnetic order, or give one to a crystal that really has none."], "caution": "Some of these results are doubtful; see the notes after them.", "structure": {"cell": {"a": 10.162, "b": 5.954, "c": 7.878, "beta": 118.54}, "sites": [["Ba", "2a", 0, 0, 0], ["Cu", "2c", 0, 0, 0.5], ["Cu", "4f", 0.25, 0.25, 0.5], ["V", "4i", 0.4212, 0, 0.2308], ["O", "4i", 0.2108, 0, 0.623], ["O", "4i", 0.2845, 0, 0.2949], ["O", "4i", 0.3402, 0, 0.9891], ["O", "8j", 0.0299, 0.255, 0.3184], ["H", "4i", 0.2631, 0, 0.7695]], "relaxed_in": "r²SCAN", "starting_structure": "a calculated one from the Materials Project"}, "values": {"conductivity_W_per_m_K": null}, "ground_state": {"method": "r²SCAN", "program": "our DFT code", "energy_above_hull_meV_per_atom": 0, "magnetic_order": "antiferromagnetic"}, "notes_on_the_results": {"notes": ["No conductivity was calculated, since the Boltzmann equation needs every phonon to be real.", "There are imaginary modes at 4 of the 6 wavevectors that were calculated. The lowest calculated mode is 84i cm⁻¹ at q = (1, 0, 1/2). It has 70% of its kinetic energy on O, 16% on V and 13% on Cu. O moves furthest. So the crystal would distort at 0 K, unless zero-point motion prevents it. Heat can make such a structure stable, which harmonic phonons can't show.", "The remaining notes are on the crystal's structure and ground state.", "In its magnetic order, a distortion shifts atoms by up to 0.07 Å, which is averaged out in the structure that is given.", "Without a U, the gap in r²SCAN of a compound with moments on an open d shell can be several times too narrow."]}, "run_times": {"this_property": ["Our DFT code, r²SCAN single point, 248 runs (spin-polarised): from 20 s (36 atoms, 64 k-points) to 2.0 min (72 atoms, 32 k-points) on 16 vCPUs, summing to 4.2 h.", "Our DFT code, PBEsol+U single point, 2 runs (36 atoms, 24 k-points, spin-polarised): 29 to 34 s each on 4 vCPUs (AMD EPYC).", "Our DFT code, PBEsol+U single point (36 atoms, 100 k-points, spin-polarised): 37 s on 16 vCPUs (AMD EPYC).", "Our DFT code, PBEsol+U search for the lowest filling of the orbitals (36 atoms, 9 k-points, spin-polarised, light settings): 2.0 min on 4 vCPUs (AMD EPYC).", "Our DFT code, PBEsol+U relaxation (36 atoms, 24 k-points, spin-polarised, 8 steps): 34 s on 16 vCPUs (AMD EPYC).", "Our DFT code, PBEsol+U single point with band energies, 2 runs (36 atoms, 100 k-points, spin-polarised): 60 s (bands at 28 k-points) and 69 s (bands at 76 k-points) on 16 vCPUs (AMD EPYC).", "Our DFT code, PBEsol+U DFPT permittivity and Born charges with their ground state (36 atoms, 36 k-points, further k-points of its own for the field's response, spin-polarised): 90 s on 16 vCPUs (AMD EPYC).", "phonopy, phonon spectrum and thermal properties from given force constants (18 atoms): 11 s on 4 vCPUs (AMD EPYC).", "phonopy, phonon density of states from given force constants (18 atoms): 6 s on 4 vCPUs (AMD EPYC).", "Together these used 68 vCPU-hours."]}}